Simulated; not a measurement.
{"formula": "Nb5Pd2", "space_group": "I4/mmm", "property": "plasma frequency and Fermi velocity", "method": {"name": "r²SCAN", "program": "The DFT code and BoltzTraP2 26.3.1", "known_error": "In our tests on 28 metals, its plasma frequencies missed the measured ones by 13% in the median and were mostly too high, most of all in the magnets Fe and FeSn, at 1.7 and 2.6 times the measured."}, "notes": ["BoltzTraP2 interpolated the bands from 456 irreducible k-points. The sums over the Fermi surface are at 300 K, without spin–orbit coupling. The plasma frequency is Drude's, unscreened. All electrons are taken to have one mean free path λ, which isn't calculated. Correlations that make electrons heavier are left out."], "structure": {"cell": {"a": 3.3, "c": 22.053}, "sites": [["Nb", "2a", 0, 0, 0], ["Nb", "4e", 0, 0, 0.1502], ["Nb", "4e", 0, 0, 0.4256], ["Pd", "4e", 0, 0, 0.2862]], "relaxed_in": "r²SCAN", "starting_structure": "a calculated one from the Alexandria database"}, "values": {"plasma_frequency_eV": 5.12, "rms_fermi_velocity_1e5_m_per_s": 4.44, "resistivity_times_mean_free_path_1e-16_ohm_m2": 8.96, "lowest_plasma_frequency_eV": 3.71, "highest_plasma_frequency_eV": 5.7, "resistivity_times_mean_free_path_along_best_axis_1e-16_ohm_m2": 7.07, "resistivity_times_mean_free_path_along_worst_axis_1e-16_ohm_m2": 19.3}, "ground_state": {"method": "r²SCAN", "program": "dft", "energy_above_hull_meV_per_atom": 20, "magnetic_order": "none"}, "notes_on_the_results": {"notes": ["The plasma frequency is 5.70 eV in the ab plane and 3.71 along c, with a root mean square of 5.12.", "The resistivity times λ is 7.07 × 10⁻¹⁶ Ω m² in the ab plane and 19.3 along c, with a harmonic mean of 8.96."]}, "run_times": {"this_property": ["r²SCAN single point with band energies, 2 runs (7 atoms, 400 k-points): 9 s (bands at 72 k-points) and 12 s (bands at 157 k-points) on 4 vCPUs (AMD EPYC).", "r²SCAN single point with band energies, 3 runs (7 atoms, 400 k-points): from 7 s to 12 s (both of those: bands at 320 k-points) on 16 vCPUs (AMD EPYC), summing to 28 s.", "BoltzTraP2, band interpolation and Boltzmann transport, 3 runs (7 atoms, 6 bands): from 3 s (72 irreducible k-points) to 5 s (456 irreducible k-points) on 4 vCPUs (AMD EPYC), summing to 12 s.", "Together these used 9.7 vCPU-minutes."]}}